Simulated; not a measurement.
{"formula": "NpCl3F", "space_group": "C2/m", "property": "one free layer's structure and bands, and the energy to peel it off the crystal", "method": {"name": "r²SCAN+rVV10, with HSE06 for the gap that is marked so", "program": "dft", "known_error": "Layers with moments or a Hubbard U are all but untested against measurement, and in our tests of r²SCAN+rVV10 on others its exfoliation energies lay within the wide scatter of measurements for three crystals and 35% under the one measurement for a fourth, the gaps of 11 monolayers were on average a fifth narrower than tunnelling spectra give on a substrate (which itself narrows them), and the ionisation energies of three dichalcogenides were within 0.15 eV of the usual values on a substrate, so that with the narrow gaps their affinities came out 0.4 to 0.6 eV too large, while wide-gap BN's ionisation energy was 1.5 eV too small. Those tests were all without HSE06."}, "notes": ["Here k is in the reciprocal vectors of the layer's cell.", "The f electrons may fill other orbitals in each run in HSE06, which isn't checked, so those gaps are less sure.", "The layer's values leave out spin–orbit coupling, which can narrow a gap by up to about 1 eV, and move its edges, where they have Np states.", "The free layer keeps the order of spins that it has within the crystal, and no other was tried.", "The shortest contact between the crystal's layers is Cl–F.", "The layer was relaxed with about 14 Å of vacuum between its images, keeping its symmetry, and wasn't tested for distortions or unstable vibrations. Its cell is converged to about 0.3% by its stress, with any steps made between relaxations in fixed cells.", "The space group and the ground state are the bulk crystal's, as are the sizes of the errors in the later notes, though their warnings about the method hold for the layer too.", "The remaining notes are on the crystal's structure and ground state.", "A partly filled 5f shell has several states in r²SCAN, and a calculation can end in one that is up to 0.1 eV per atom above the lowest, with another gap and another ranking of the magnetic orders.", "The ground state's moments on neptunium are the spins alone, without the orbital moments that spin–orbit coupling brings. The real moments on neptunium, and their order, may be quite different, or they may vanish.", "r²SCAN puts the filled 5f levels of neptunium too high and the empty ones too low, so the real gap may be much wider than r²SCAN's, as it was by 1.5 to 2 eV in our tests of three dioxides.", "r²SCAN+rVV10 can choose the wrong magnetic order, or give one to a crystal that really has none."], "caution": "Some of these results are doubtful; see the notes after them.", "values": {"exfoliation_energy_meV_per_Å2": 14.5, "exfoliation_energy_meV_per_atom": 64, "exfoliation_energy_without_relaxing_the_layer_meV_per_Å2": 19.6, "layer_band_gap_eV": 1.26, "layer_gap_is_direct": null, "layer_least_direct_gap_within_one_spin_eV": 1.27, "layer_least_direct_gap_at": "k = (0.5, −0.5)", "layer_band_gap_hse06_eV": 3.22, "layer_ionisation_energy_eV": 7.29, "layer_electron_affinity_eV": 6.03, "layer_magnetic_order": "ferromagnetic", "layer_net_moment_μB_per_formula_unit": 3.0, "layer_thickness_between_outermost_nuclei_Å": 3.28, "layer_strain_when_freed_percent": {"least": -1.7, "greatest": 0.3}, "layer_spacing_in_the_crystal_Å": 5.3, "shortest_contact_between_layers_Å": 3.15}, "structure": {"free_layer": {"layer_group_in_its_standard_setting": "c2/m11", "cell": {"a": 6.654, "b": 6.654, "gamma": 101.44}, "columns": ["element", "x", "y", "height_Å", "moment_within_its_sphere_μB"], "atoms": [["Np", 0.2894, 0.7106, -0.297, 2.42], ["Np", 0.7106, 0.2894, 0.297, 2.42], ["Cl", 0.5362, 0.4638, -1.639, -0.03], ["Cl", 0.0436, 0.3588, -1.29, -0.02], ["Cl", 0.6412, 0.9564, -1.29, -0.02], ["Cl", 0.3588, 0.0436, 1.29, -0.02], ["Cl", 0.9564, 0.6412, 1.29, -0.02], ["Cl", 0.4638, 0.5362, 1.639, -0.03], ["F", 0.1411, 0.8589, -1.593, -0.02], ["F", 0.8589, 0.1411, 1.593, -0.02]], "relaxed_in": "r²SCAN+rVV10"}, "bulk_crystal": {"cell": {"a": 10.482, "b": 8.396, "c": 5.484, "beta": 104.71}, "sites": [["Np", "4i", 0.2076, 0, 0.4229], ["Cl", "4i", 0.0836, 0, 0.7942], ["Cl", "8j", 0.1294, 0.3, 0.259], ["F", "4i", 0.3457, 0, 0.2286]], "relaxed_in": "r²SCAN+rVV10", "starting_structure": "a calculated one, made by putting other elements into a structure from the Materials Project or the Crystallography Open Database and relaxing it with the learned potential PET-OMat"}}, "ground_state": {"method": "r²SCAN+rVV10", "program": "dft", "energy_above_hull_meV_per_atom": 36, "magnetic_order": "ferromagnetic"}, "notes_on_the_results": {"notes": ["The layer's gap comes out indirect, with its valence top at Γ and its conduction bottom at k = (0.5, −0.5), but by under 0.1 eV, too little for the method to settle.", "In HSE06, by the DFT code, at the same positions and without spin–orbit coupling, the layer's gap is 3.22 eV. The crystal's gap in HSE06 is 3.05 eV.", "In the DFT code's r²SCAN+rVV10, the layer's gap is 1.19 eV with spin–orbit coupling and 1.26 eV without. The coupling changes the layer's energy and the crystal's by amounts that differ by 24 meV per atom. Both runs with it began from free atoms, so either may have ended in another magnetic state or filling of the f orbitals, and the crystal's gap with the coupling shares that doubt. The run with the coupling was started with the spins along the layer's normal.", "A gap from a run that may have left the layer's own state isn't given as a value.", "The free layer was relaxed, and its bands calculated, starting from the f orbitals that Np fills in the crystal. No f orbital's occupation in the relaxed layer differs from the crystal's by more than 0.08 electrons, once any turn of the ion's bonds is allowed for. Such a filling can distort the layer slightly from the symmetry that is given. Some of the runs have a Hubbard U of 10⁻⁶ eV, which only makes the DFT code report those occupations.", "The remaining notes are on the crystal's structure and ground state.", "The crystal's relaxation moved far from the starting structure."]}, "run_times": {"this_property": ["r²SCAN+rVV10 single point, 18 runs (10 atoms, spin-polarised): from 34 s to 3.4 min (both of those: 80 k-points) on 16 vCPUs, summing to 29 min.", "r²SCAN+rVV10 single point (10 atoms, 80 k-points, spin-polarised): 6.0 min on 4 vCPUs (AMD EPYC).", "r²SCAN+rVV10 relaxation in a fixed cell, 4 runs (10 atoms, 16 k-points, spin-polarised, cell with vacuum): from 86 s (4 steps) to 13 min (9 steps) on 16 vCPUs (Intel Xeon), summing to 22 min.", "r²SCAN+rVV10 single point with band energies, 5 runs (10 atoms, spin-polarised, cell with vacuum): from 37 s (9 k-points, bands at 12 k-points) to 2.2 min (16 k-points, bands at 20 k-points) on 16 vCPUs (Intel Xeon), summing to 7.1 min.", "HSE06 single point with band energies, with its SCF unconverged (10 atoms, 16 k-points, bands at 2 k-points, spin-polarised, cell with vacuum): 31 s on 32 vCPUs (Intel Xeon).", "HSE06 single point with band energies, 2 runs (10 atoms, 16 k-points, bands at 2 k-points, spin-polarised, cell with vacuum): 6.5 to 17 min each on 32 vCPUs (Intel Xeon).", "HSE06 single point with band energies, 2 runs (10 atoms, 36 k-points, bands at 3 k-points, spin-polarised): 2.4 to 2.6 min each on 16 vCPUs (AMD EPYC).", "PBEsol+U single point, 2 runs (10 atoms, 9 k-points, spin-polarised, cell with vacuum): 16 to 19 s each on 16 vCPUs (Intel Xeon).", "PBEsol+U single point, 3 runs (10 atoms, 12 k-points, spin-polarised): 7 to 47 s each on 4 vCPUs, summing to 93 s.", "PBEsol+U search for the lowest filling of the orbitals (10 atoms, 9 k-points, spin-polarised, cell with vacuum, light settings): 3.0 min on 16 vCPUs (Intel Xeon).", "PBEsol+U search for the lowest filling of the orbitals (10 atoms, 12 k-points, spin-polarised, light settings): 1.9 min on 4 vCPUs (Intel Xeon 6975P-C).", "r²SCAN+rVV10+SOC single point with band energies (10 atoms, 9 k-points, bands at 12 k-points, cell with vacuum): 5.3 min on 16 vCPUs (Intel Xeon).", "Together these used 33 vCPU-hours."]}}